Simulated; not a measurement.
{"formula": "Ba2AuZnN", "space_group": "P2_1/m", "property": "optical response and colour of a metal", "method": {"name": "r²SCAN+rVV10", "program": "dft", "known_error": "In our tests on 21 metals, its reflectance near 633 nm missed the measured one by 4 percentage points in the median, but by 19 to 28 in copper, TiN and AuAl₂, and in an earlier test by 38 in VN."}, "notes": ["The spectrum is that of independent particles, without local fields or spin–orbit coupling. The free electrons' damping isn't calculated, but taken as 0.1 eV. The transitions between bands are smeared by 0.1 eV, and their lifetimes, which would smooth peaks and dips, are left out.", "A reflectance is a flat surface's at normal incidence, and the colour is that of its mirror reflection in daylight. They and ε are means over polarisations. The film is free-standing and has that mean ε, and the sunlight is AM1.5G. The sphere is far smaller than the wavelength, and a value for a range is a mean over photon energy. The dip is the lowest clear local minimum from 390 to 750 nm, and its place is only rough.", "r²SCAN+rVV10 puts the filled d bands of Au too high, so any transitions from them begin too low, in a true metal by some tenths of an eV.", "The lowest plasmon is taken as the first energy at which ε₁ rises through zero with an ε₂ under 2, or under 5 if that zero is sharp. The strongest peak of energy loss can lie far higher."], "values": {"unscreened_plasma_energy_of_free_electrons_eV": 2.73, "least_unscreened_plasma_energy_over_polarisations_eV": 1.85, "polarisation_of_plasmon_and_onset": "in the direction in which the crystal conducts best", "lowest_plasmon_eV": 1.84, "interband_onset_eV": null, "width_of_clear_window_above_plasmon_eV": 0.0, "reflectance_percent": {"450 nm": 33, "550 nm": 31, "633 nm": 25, "650 nm": 25}, "permittivity_at_633_nm": {"ε1": 3.9, "ε2": 5.5}, "dip_in_reflectance": {"wavelength_nm": 640, "reflectance_percent": 25}, "interband_ε2": {"0.5 eV": 29, "0.75 eV": 19, "1 eV": 9.1, "1.25 eV": 7.2, "1.5 eV": 6.5, "2 eV": 5.5, "3 eV": 10, "5 eV": 4.7}, "colour_CIELAB": {"L*": 61, "a*": -3, "b*": -5, "C*": 6}, "sunlight_absorbed_by_an_opaque_piece_percent": 59, "daylight_through_a_10_nm_film_percent": 51, "width_of_hyperbolic_range_eV": 0.0, "absorption_of_a_small_sphere_in_water_um2_per_um3": {"400 to 700 nm": 18, "700 to 1350 nm": 14}, "mean_interband_ε2_from_800_to_2500_nm": 13}, "structure": {"cell": {"a": 7.015, "b": 4.376, "c": 8.93, "beta": 109.28}, "sites": [["Ba", "2e", 0.1636, 0.25, 0.3722], ["Ba", "2e", 0.2161, 0.25, 0.969], ["Au", "2e", 0.6529, 0.25, 0.3094], ["Zn", "2e", 0.5418, 0.25, 0.7268], ["N", "2e", 0.8294, 0.25, 0.8283]], "relaxed_in": "r²SCAN+rVV10", "starting_structure": "a calculated one from the Alexandria database"}, "ground_state": {"method": "r²SCAN+rVV10", "program": "dft", "energy_above_hull_meV_per_atom": 53, "magnetic_order": "none"}, "notes_on_the_results": {"notes": ["The free electrons' plasma energy is 2.73 eV (3.4 along b, 2.7 nearly perpendicular to the bc plane and 1.8 at 5° from c). The plasmon is given for light polarised in the direction in which the crystal conducts best. With the transitions between bands, the lowest plasmon lies at 1.84 eV, where that polarisation's ε₁ rises through zero and ε₂, with the free electrons' part, is 2.5. With such a loss a zero counts only if its width is under a fifth of its energy, and this one's width is 0.25 eV, which depends on the assumed damping.", "Up to 8 eV, the mean ε₂ of the transitions between bands has local peaks of 10 at 3.0 eV and 5.0 at 5.3 eV. For light polarised in the direction in which the crystal conducts best, the ε₂ of the transitions between bands is already over 1 at 0.3 eV, the lowest energy that is looked at, so no onset is given. It is over 1 at the plasmon, so no clear window, in which it would stay under 1, opens there.", "At 633 nm, by axis, ε is 2.2 + 3.2i along b, 4.5 + 6.4i at 15° from a and 5.1 + 7.0i at 34° from c. Depending on the polarisation, the reflectance runs from 17 to 32%, a contrast of 15 points.", "Between 0.5 and 5 eV, a small sphere of it in water absorbs with its most prominent peak at 4.04 eV, where its cross-section for each volume is 62 μm² per μm³ and ε is −1.5 + 3.5i for the polarisation that absorbs most. The sphere's plasmon needs ε₁ near −3.5 and a small ε₂.", "From 0.47 eV to 1.83 eV, ε₁ is negative for one polarisation and positive for another, and that is the widest of several such stretches. But to count as hyperbolic it has to be larger in size than ε₂ in both, and no such range is 0.05 eV wide. Within that stretch it comes nearest at 1.72 eV, where ε is −2.5 + 2.8i along b and 5.2 + 6.1i at 23° from a."]}, "run_times": {"this_property": ["r²SCAN+rVV10 single point with independent-particle optics (10 atoms, 240 k-points, 120-point k-mesh for the optics, 150 bands, k·p interpolation between the k-points): 42 s on 16 vCPUs (AMD EPYC)."]}}